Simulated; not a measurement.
{"material": "amorphous Al₂Sn₂O₇ on 3C-SiC", "family": "amorphous insulators on silicon, germanium and other cubic channels", "design": {"channel": "3C-SiC", "host": "Sn", "guest": "Al", "share": 0.5, "nitrogen": 0}, "what": "one periodic stack of amorphous Al₂Sn₂O₇ and 3C-SiC(001), with two interfaces", "formula": "Al16Sn16C60O76Si70", "method": "A stack is periodic, with two abrupt interfaces on 3C-SiC(001), and has no native oxide, interlayer, hydrogen or fixed charge. Both of the channel's faces end in Si. The insulator has just enough extra anions to take the electrons of the faces' cut bonds. The insulator was melted and quenched between the faces by the learned potential PET-MAD, with every mass set to 25 u, under restraints that keep the channel whole, its back bonds free of anions, the anions apart and the film unpolarised. Then r²SCAN relaxed it for up to about eight steps at one k-point, with the channel's inner planes held, and lined up the two sides by the potentials at their atoms. The insulator's edges are medians over 6 cells of the glass alone, which PET-MAD quenched and r²SCAN relaxed. They are from PBE0 with 1/ε∞ of exact exchange, in one snapshot of PET-MAD's zero-point and 300 K vibrations. The channel's edges are HSE06's at r²SCAN's lattice, with the valence edge raised as spin–orbit coupling raises r²SCAN's. The code is our DFT code, but for the channel's lattice and spin–orbit shift and the glass's ε∞, which are VASP's.", "check_against_measurements": {"summary": "This method failed its check, against internal photoemission from one group on 12 channels and photoemission from seven groups on silicon. Between channels, a change in the insulator's conduction edge over the channel's valence edge was 0.68 eV off (root mean square), where 0.5 was allowed and predicting no change gives 0.70. A change of insulator was 0.69 eV off for electrons, against 0.64, and 0.87 for holes, against 0.92. Without silica, both were about twice as far off as predicting no change. Against internal photoemission, the conduction edges of insulators other than silica lay 0.5 eV too low on silicon, on average, and 0.5 eV too high on germanium. Barriers for holes were 0.7 eV too high on average, and Al₂O₃'s and HfO₂'s on silicon 0.9 to 2.3 eV too high. Nine of the alloy channels weren't compared, SiGe among them. The channel's gap, which the barrier for electrons subtracts, is unchecked, as are the density, the permittivity and the bonds.", "properties": {}}, "caveats": ["The potential feels no long-range field, and it sets where the ions near the interface end up, and so the interface's dipole. Melting eight pairs again in r²SCAN moved their mean barriers by up to 0.7 eV, and the standard errors leave that out.", "A stack has a gap if r²SCAN gives it over 0.3 eV at its one k-point. The others are averaged in, and the mean is unsound if they are the majority.", "By our own rule, a cell is partly crystallised if its cations' strongest Bragg peak is over half a perfect crystal's. Glassy ones have 0.15 to 0.4 of it, and some lie between.", "The hybrid's gaps of these glasses can miss those of real films by about 2 eV either way. Silica's is 9.9 eV against a measured 8.9 (Afanas'ev and Stesmans, 2000)."], "this_stack": {"electron_barrier_ev": -0.188, "hole_barrier_ev": 2.305, "r2scan_gap_at_one_k_point_ev": 1.452}, "mean_of_all_stacks": {"electron_barrier_ev": -0.317, "hole_barrier_ev": 2.433, "percent_with_a_gap": 70.0}, "partly_crystallised": false, "strongest_bragg_peak_of_the_cations": 0.425, "mean_atom_of_the_channel_faces": {"bonds_to_insulator_anions": 2.0, "bonds_to_insulator_cations": 0.0, "bonds_along_the_face": 0.0, "share_with_under_four_bonds": 0.0}, "largest_force_left_ev_angstrom": 0.395, "quench_ps": 13.8, "structure_from_learned_potential": {"lattice_angstrom": [[8.708, 4.354, 0.0], [-4.354, 8.708, 0.0], [0.0, 0.0, 30.244]], "sites_fractional": [["Si", 0.0187, 0.0065, 0.4284], ["Si", 0.3063, 0.1008, 0.4312], ["Si", 0.1769, 0.3956, 0.4278], ["Si", 0.4633, 0.4801, 0.4398], ["Si", 0.3821, 0.7813, 0.4379], ["Si", 0.7319, 0.9197, 0.4371], ["Si", 0.5992, 0.2011, 0.4317], ["Si", 0.8936, 0.3017, 0.4294], ["Si", 0.8227, 0.6092, 0.4325], ["Si", 0.099, 0.7019, 0.4263], ["C", 0.247, 0.2471, 0.395], ["C", 0.3566, 0.9438, 0.3989], ["C", 0.4451, 0.6409, 0.4001], ["C", 0.5435, 0.3511, 0.3979], ["C", 0.6576, 0.0527, 0.3971], ["C", 0.7531, 0.7573, 0.3994], ["C", 0.8481, 0.4538, 0.3951], ["C", 0.9515, 0.1532, 0.3947], ["C", 0.0549, 0.8543, 0.3926], ["C", 0.1436, 0.5491, 0.3924], ["Si", 0.1, 0.1999, 0.3587], ["Si", 0.2067, 0.9005, 0.3595], ["Si", 0.3001, 0.5976, 0.3601], ["Si", 0.3986, 0.2998, 0.3601], ["Si", 0.5049, 0.9972, 0.3619], ["Si", 0.5988, 0.6997, 0.3638], ["Si", 0.6948, 0.4028, 0.3612], ["Si", 0.8014, 0.1011, 0.3595], ["Si", 0.8999, 0.8026, 0.3597], ["Si", 0.9957, 0.4996, 0.3581], ["C", 0.15, 0.05, 0.3239], ["C", 0.45, 0.15, 0.3239], ["C", 0.35, 0.45, 0.3239], ["C", 0.65, 0.55, 0.3239], ["C", 0.55, 0.85, 0.3239], ["C", 0.85, 0.95, 0.3239], ["C", 0.75, 0.25, 0.3239], ["C", 0.05, 0.35, 0.3239], ["C", 0.95, 0.65, 0.3239], ["C", 0.25, 0.75, 0.3239], ["Si", 0.0, 0.0, 0.2879], ["Si", 0.3, 0.1, 0.2879], ["Si", 0.2, 0.4, 0.2879], ["Si", 0.5, 0.5, 0.2879], ["Si", 0.4, 0.8, 0.2879], ["Si", 0.7, 0.9, 0.2879], ["Si", 0.6, 0.2, 0.2879], ["Si", 0.9, 0.3, 0.2879], ["Si", 0.8, 0.6, 0.2879], ["Si", 0.1, 0.7, 0.2879], ["C", 0.25, 0.25, 0.2519], ["C", 0.35, 0.95, 0.2519], ["C", 0.45, 0.65, 0.2519], ["C", 0.55, 0.35, 0.2519], ["C", 0.65, 0.05, 0.2519], ["C", 0.75, 0.75, 0.2519], ["C", 0.85, 0.45, 0.2519], ["C", 0.95, 0.15, 0.2519], ["C", 0.05, 0.85, 0.2519], ["C", 0.15, 0.55, 0.2519], ["Si", 0.1, 0.2, 0.2159], ["Si", 0.2, 0.9, 0.2159], ["Si", 0.3, 0.6, 0.2159], ["Si", 0.4, 0.3, 0.2159], ["Si", 0.5, 1.0, 0.2159], ["Si", 0.6, 0.7, 0.2159], ["Si", 0.7, 0.4, 0.2159], ["Si", 0.8, 0.1, 0.2159], ["Si", 0.9, 0.8, 0.2159], ["Si", 1.0, 0.5, 0.2159], ["C", 0.15, 0.05, 0.18], ["C", 0.45, 0.15, 0.18], ["C", 0.35, 0.45, 0.18], ["C", 0.65, 0.55, 0.18], ["C", 0.55, 0.85, 0.18], ["C", 0.85, 0.95, 0.18], ["C", 0.75, 0.25, 0.18], ["C", 0.05, 0.35, 0.18], ["C", 0.95, 0.65, 0.18], ["C", 0.25, 0.75, 0.18], ["Si", 0.0, 0.0, 0.144], ["Si", 0.3, 0.1, 0.144], ["Si", 0.2, 0.4, 0.144], ["Si", 0.5, 0.5, 0.144], ["Si", 0.4, 0.8, 0.144], ["Si", 0.7, 0.9, 0.144], ["Si", 0.6, 0.2, 0.144], ["Si", 0.9, 0.3, 0.144], ["Si", 0.8, 0.6, 0.144], ["Si", 0.1, 0.7, 0.144], ["C", 0.25, 0.25, 0.108], ["C", 0.35, 0.95, 0.108], ["C", 0.45, 0.65, 0.108], ["C", 0.55, 0.35, 0.108], ["C", 0.65, 0.05, 0.108], ["C", 0.75, 0.75, 0.108], ["C", 0.85, 0.45, 0.108], ["C", 0.95, 0.15, 0.108], ["C", 0.05, 0.85, 0.108], ["C", 0.15, 0.55, 0.108], ["Si", 0.1003, 0.1964, 0.0739], ["Si", 0.2002, 0.8981, 0.0694], ["Si", 0.3021, 0.6018, 0.0724], ["Si", 0.3992, 0.2968, 0.0733], ["Si", 0.4974, 0.9967, 0.0704], ["Si", 0.6036, 0.7013, 0.0707], ["Si", 0.6996, 0.4027, 0.0737], ["Si", 0.7975, 0.0997, 0.0731], ["Si", 0.8988, 0.8018, 0.0687], ["Si", 0.9991, 0.5049, 0.0722], ["C", 0.1424, 0.0505, 0.0344], ["C", 0.4411, 0.1473, 0.0348], ["C", 0.3529, 0.4478, 0.0397], ["C", 0.6545, 0.5483, 0.0359], ["C", 0.5543, 0.8488, 0.0328], ["C", 0.8426, 0.9559, 0.0339], ["C", 0.7455, 0.252, 0.04], ["C", 0.0517, 0.3485, 0.0419], ["C", 0.9507, 0.6534, 0.0302], ["C", 0.2574, 0.7478, 0.0329], ["Si", 0.9818, 0.0242, 0.9982], ["Si", 0.2813, 0.1179, 0.9971], ["Si", 0.2006, 0.3963, 0.0074], ["Si", 0.5017, 0.4903, 0.0035], ["Si", 0.4179, 0.7761, 0.9944], ["Si", 0.6896, 0.9301, 0.995], ["Si", 0.5944, 0.2114, 0.0041], ["Si", 0.902, 0.2992, 0.009], ["Si", 0.8022, 0.5744, 0.9952], ["Si", 0.1192, 0.6757, 0.995], ["O", 0.9436, 0.1748, 0.9774], ["O", 0.8875, 0.9578, 0.4568], ["O", 0.1456, 0.7461, 0.9484], ["O", 0.0583, 0.6507, 0.8014], ["O", 0.3165, 0.1211, 0.6143], ["O", 0.322, 0.4557, 0.78], ["O", 0.7527, 0.609, 0.9458], ["Sn", 0.856, 0.6914, 0.8014], ["Al", 0.9899, 0.8925, 0.7351], ["O", 0.4662, 0.7639, 0.4822], ["Sn", 0.9986, 0.1756, 0.7041], ["O", 0.5969, 0.7821, 0.5681], ["Sn", 0.1574, 0.2464, 0.5805], ["O", 0.4772, 0.1136, 0.887], ["O", 0.3148, 0.2901, 0.5418], ["O", 0.7004, 0.3446, 0.8943], ["O", 0.9409, 0.4014, 0.8841], ["O", 0.5229, 0.2772, 0.6321], ["O", 0.9842, 0.3304, 0.5617], ["O", 0.6493, 0.9389, 0.4813], ["O", 0.4811, 0.3477, 0.7097], ["Al", 0.5307, 0.8849, 0.5209], ["O", 0.6517, 0.3062, 0.549], ["Sn", 0.5365, 0.4723, 0.768], ["O", 0.9855, 0.9741, 0.6825], ["O", 0.8142, 0.0593, 0.8758], ["O", 0.863, 0.7714, 0.7426], ["O", 0.8538, 0.2212, 0.817], ["Sn", 0.8093, 0.3162, 0.5929], ["O", 0.2921, 0.1426, 0.7802], ["Al", 0.8449, 0.2494, 0.8748], ["O", 0.2263, 0.92, 0.8797], ["O", 0.5591, 0.3085, 0.8048], ["O", 0.5216, 0.4478, 0.4882], ["O", 0.0365, 0.3485, 0.4556], ["O", 0.3632, 0.8988, 0.8063], ["O", 0.5336, 0.6518, 0.8056], ["Al", 0.8051, 0.508, 0.9004], ["O", 0.1627, 0.8769, 0.7544], ["Al", 0.3989, 0.9589, 0.9014], ["Al", 0.3209, 0.9857, 0.7538], ["O", 0.4515, 0.1525, 0.4567], ["O", 0.0519, 0.1871, 0.6376], ["O", 0.0794, 0.0459, 0.5562], ["O", 0.9874, 0.9455, 0.9522], ["O", 0.9414, 0.0518, 0.7593], ["O", 0.7474, 0.2596, 0.4576], ["O", 0.2637, 0.0353, 0.9511], ["Sn", 0.3443, 0.2423, 0.6713], ["O", 0.3468, 0.7479, 0.6624], ["O", 0.7067, 0.9007, 0.8147], ["Al", 0.581, 0.4299, 0.6652], ["O", 0.8005, 0.1161, 0.6182], ["O", 0.253, 0.4027, 0.6284], ["O", 0.5876, 0.0425, 0.5575], ["Al", 0.8609, 0.0342, 0.8136], ["O", 0.5047, 0.8818, 0.7423], ["Al", 0.3254, 0.9453, 0.6457], ["Sn", 0.7073, 0.6381, 0.6017], ["O", 0.7351, 0.5685, 0.4734], ["O", 0.2333, 0.6684, 0.5612], ["O", 0.3656, 0.9635, 0.5326], ["O", 0.1742, 0.8855, 0.6175], ["Sn", 0.3158, 0.5964, 0.6157], ["O", 0.8799, 0.3183, 0.7253], ["O", 0.1502, 0.5205, 0.9777], ["Sn", 0.1706, 0.8281, 0.8218], ["O", 0.3042, 0.4495, 0.4559], ["O", 0.6424, 0.0813, 0.9752], ["O", 0.4525, 0.6211, 0.9752], ["O", 0.5161, 0.8192, 0.8718], ["O", 0.0826, 0.3761, 0.7949], ["Sn", 0.5187, 0.2997, 0.8685], ["O", 0.7927, 0.673, 0.8658], ["O", 0.1786, 0.2846, 0.7117], ["O", 0.5817, 0.5758, 0.711], ["Al", 0.1808, 0.5255, 0.8114], ["O", 0.2481, 0.2699, 0.9772], ["Sn", 0.6772, 0.9441, 0.607], ["O", 0.5171, 0.5559, 0.6239], ["Al", 0.6801, 0.4524, 0.5122], ["O", 0.2241, 0.7519, 0.4578], ["O", 0.5123, 0.9455, 0.6475], ["Al", 0.5334, 0.8394, 0.8005], ["O", 0.432, 0.8637, 0.9505], ["Al", 0.8981, 0.3594, 0.7815], ["Sn", 0.9879, 0.9928, 0.6158], ["O", 0.8605, 0.8531, 0.591], ["O", 0.3087, 0.0412, 0.6958], ["Al", 0.2302, 0.299, 0.7681], ["O", 0.9683, 0.6579, 0.4554], ["O", 0.1594, 0.0533, 0.4563], ["O", 0.2684, 0.6506, 0.8453], ["O", 0.7253, 0.8553, 0.9496], ["Al", 0.1446, 0.9116, 0.9306], ["Sn", 0.4761, 0.2063, 0.5695], ["Sn", 0.2023, 0.8714, 0.5499], ["O", 0.9676, 0.884, 0.8288], ["Al", 0.4449, 0.6423, 0.859], ["O", 0.8658, 0.4269, 0.9788], ["Sn", 0.7272, 0.8691, 0.8851], ["Sn", 0.54, 0.7699, 0.6896], ["O", 0.7515, 0.4483, 0.6413], ["O", 0.453, 0.4829, 0.8829], ["O", 0.548, 0.35, 0.9768], ["O", 0.7841, 0.5193, 0.5571], ["O", 0.7832, 0.5007, 0.7887], ["O", 0.7102, 0.7687, 0.6531]]}, "structure_after_r2scan": {"lattice_angstrom": [[8.708, 4.354, 0.0], [-4.354, 8.708, 0.0], [0.0, 0.0, 30.244]], "sites_fractional": [["Si", 0.0133, 0.0049, 0.429], ["Si", 0.3027, 0.1026, 0.4304], ["Si", 0.179, 0.397, 0.4281], ["Si", 0.4671, 0.4786, 0.4413], ["Si", 0.3712, 0.7996, 0.4399], ["Si", 0.7299, 0.9074, 0.4346], ["Si", 0.5967, 0.2023, 0.4312], ["Si", 0.8965, 0.303, 0.4286], ["Si", 0.8198, 0.6074, 0.4311], ["Si", 0.094, 0.6988, 0.4256], ["C", 0.2465, 0.2489, 0.3951], ["C", 0.3523, 0.9468, 0.3983], ["C", 0.4488, 0.6495, 0.4055], ["C", 0.5438, 0.3524, 0.3979], ["C", 0.6565, 0.051, 0.3984], ["C", 0.7563, 0.7545, 0.3971], ["C", 0.8488, 0.4528, 0.3945], ["C", 0.9503, 0.1523, 0.3951], ["C", 0.0525, 0.8538, 0.3931], ["C", 0.1437, 0.5483, 0.3925], ["Si", 0.0995, 0.2, 0.3589], ["Si", 0.2037, 0.9005, 0.3594], ["Si", 0.3012, 0.5997, 0.3614], ["Si", 0.3984, 0.3005, 0.36], ["Si", 0.5032, 0.9976, 0.3617], ["Si", 0.5995, 0.7006, 0.364], ["Si", 0.6956, 0.4025, 0.3607], ["Si", 0.8006, 0.1003, 0.3597], ["Si", 0.9008, 0.8018, 0.3589], ["Si", 0.9966, 0.4993, 0.3578], ["C", 0.15, 0.05, 0.3239], ["C", 0.45, 0.15, 0.3239], ["C", 0.35, 0.45, 0.3239], ["C", 0.65, 0.55, 0.3239], ["C", 0.55, 0.85, 0.3239], ["C", 0.85, 0.95, 0.3239], ["C", 0.75, 0.25, 0.3239], ["C", 0.05, 0.35, 0.3239], ["C", 0.95, 0.65, 0.3239], ["C", 0.25, 0.75, 0.3239], ["Si", 0.0, 0.0, 0.2879], ["Si", 0.3, 0.1, 0.2879], ["Si", 0.2, 0.4, 0.2879], ["Si", 0.5, 0.5, 0.2879], ["Si", 0.4, 0.8, 0.2879], ["Si", 0.7, 0.9, 0.2879], ["Si", 0.6, 0.2, 0.2879], ["Si", 0.9, 0.3, 0.2879], ["Si", 0.8, 0.6, 0.2879], ["Si", 0.1, 0.7, 0.2879], ["C", 0.25, 0.25, 0.2519], ["C", 0.35, 0.95, 0.2519], ["C", 0.45, 0.65, 0.2519], ["C", 0.55, 0.35, 0.2519], ["C", 0.65, 0.05, 0.2519], ["C", 0.75, 0.75, 0.2519], ["C", 0.85, 0.45, 0.2519], ["C", 0.95, 0.15, 0.2519], ["C", 0.05, 0.85, 0.2519], ["C", 0.15, 0.55, 0.2519], ["Si", 0.1, 0.2, 0.2159], ["Si", 0.2, 0.9, 0.2159], ["Si", 0.3, 0.6, 0.2159], ["Si", 0.4, 0.3, 0.2159], ["Si", 0.5, 1.0, 0.2159], ["Si", 0.6, 0.7, 0.2159], ["Si", 0.7, 0.4, 0.2159], ["Si", 0.8, 0.1, 0.2159], ["Si", 0.9, 0.8, 0.2159], ["Si", 1.0, 0.5, 0.2159], ["C", 0.15, 0.05, 0.18], ["C", 0.45, 0.15, 0.18], ["C", 0.35, 0.45, 0.18], ["C", 0.65, 0.55, 0.18], ["C", 0.55, 0.85, 0.18], ["C", 0.85, 0.95, 0.18], ["C", 0.75, 0.25, 0.18], ["C", 0.05, 0.35, 0.18], ["C", 0.95, 0.65, 0.18], ["C", 0.25, 0.75, 0.18], ["Si", 0.0, 0.0, 0.144], ["Si", 0.3, 0.1, 0.144], ["Si", 0.2, 0.4, 0.144], ["Si", 0.5, 0.5, 0.144], ["Si", 0.4, 0.8, 0.144], ["Si", 0.7, 0.9, 0.144], ["Si", 0.6, 0.2, 0.144], ["Si", 0.9, 0.3, 0.144], ["Si", 0.8, 0.6, 0.144], ["Si", 0.1, 0.7, 0.144], ["C", 0.25, 0.25, 0.108], ["C", 0.35, 0.95, 0.108], ["C", 0.45, 0.65, 0.108], ["C", 0.55, 0.35, 0.108], ["C", 0.65, 0.05, 0.108], ["C", 0.75, 0.75, 0.108], ["C", 0.85, 0.45, 0.108], ["C", 0.95, 0.15, 0.108], ["C", 0.05, 0.85, 0.108], ["C", 0.15, 0.55, 0.108], ["Si", 0.1, 0.1968, 0.0736], ["Si", 0.2006, 0.8977, 0.0693], ["Si", 0.3023, 0.6014, 0.0719], ["Si", 0.399, 0.297, 0.0733], ["Si", 0.498, 0.9965, 0.0705], ["Si", 0.6038, 0.7006, 0.0705], ["Si", 0.7003, 0.4024, 0.0734], ["Si", 0.7983, 0.1001, 0.0729], ["Si", 0.8994, 0.8018, 0.0687], ["Si", 0.9994, 0.5039, 0.072], ["C", 0.1437, 0.0504, 0.0338], ["C", 0.4419, 0.1476, 0.035], ["C", 0.3525, 0.4467, 0.0392], ["C", 0.6556, 0.5477, 0.035], ["C", 0.555, 0.8484, 0.0325], ["C", 0.8451, 0.9566, 0.0337], ["C", 0.7464, 0.2522, 0.0393], ["C", 0.0506, 0.3481, 0.0409], ["C", 0.9514, 0.6532, 0.0296], ["C", 0.2583, 0.748, 0.0318], ["Si", 0.9841, 0.0245, 0.9976], ["Si", 0.2841, 0.1184, 0.998], ["Si", 0.2004, 0.3952, 0.0067], ["Si", 0.5021, 0.4877, 0.0034], ["Si", 0.4214, 0.7735, 0.9938], ["Si", 0.6923, 0.9294, 0.9958], ["Si", 0.5951, 0.2096, 0.0042], ["Si", 0.9015, 0.2991, 0.0078], ["Si", 0.8039, 0.5769, 0.9948], ["Si", 0.1198, 0.6751, 0.9945], ["O", 0.9411, 0.1739, 0.9762], ["O", 0.8776, 0.96, 0.4571], ["O", 0.1442, 0.7423, 0.9468], ["O", 0.0934, 0.6328, 0.8003], ["O", 0.3434, 0.1221, 0.6194], ["O", 0.3592, 0.4401, 0.7775], ["O", 0.7667, 0.6105, 0.9433], ["Sn", 0.8915, 0.6797, 0.8015], ["Al", 0.025, 0.8804, 0.7335], ["O", 0.3946, 0.8575, 0.4927], ["Sn", 0.0331, 0.1638, 0.7021], ["O", 0.6405, 0.7631, 0.5634], ["Sn", 0.1983, 0.2558, 0.5852], ["O", 0.4896, 0.1097, 0.8851], ["O", 0.3529, 0.2634, 0.5431], ["O", 0.7319, 0.3255, 0.8965], ["O", 0.9723, 0.381, 0.8865], ["O", 0.5614, 0.2505, 0.6352], ["O", 0.0245, 0.3148, 0.5584], ["O", 0.6346, 0.8675, 0.4747], ["O", 0.535, 0.325, 0.7111], ["Al", 0.5509, 0.8787, 0.5256], ["O", 0.6748, 0.2931, 0.5489], ["Sn", 0.5772, 0.4568, 0.7666], ["O", 0.0169, 0.965, 0.6808], ["O", 0.8401, 0.0381, 0.8749], ["O", 0.9004, 0.7565, 0.7418], ["O", 0.8921, 0.2045, 0.8186], ["Sn", 0.8467, 0.3004, 0.5874], ["O", 0.3577, 0.1293, 0.7669], ["Al", 0.8766, 0.2294, 0.8768], ["O", 0.2444, 0.9162, 0.8795], ["O", 0.5981, 0.299, 0.8063], ["O", 0.526, 0.4381, 0.4896], ["O", 0.0377, 0.3495, 0.4551], ["O", 0.3978, 0.8857, 0.8059], ["O", 0.5668, 0.6313, 0.8045], ["Al", 0.8402, 0.4873, 0.9062], ["O", 0.1975, 0.8625, 0.7539], ["Al", 0.4022, 0.9728, 0.9072], ["Al", 0.3643, 0.9544, 0.7505], ["O", 0.451, 0.1484, 0.4561], ["O", 0.0758, 0.1809, 0.6355], ["O", 0.1261, 0.0285, 0.5525], ["O", 0.998, 0.9498, 0.9509], ["O", 0.9757, 0.0378, 0.7589], ["O", 0.7475, 0.2682, 0.459], ["O", 0.2758, 0.0332, 0.9511], ["Sn", 0.404, 0.1914, 0.6809], ["O", 0.4033, 0.7367, 0.6529], ["O", 0.7449, 0.8783, 0.8133], ["Al", 0.6153, 0.4118, 0.6626], ["O", 0.8376, 0.103, 0.6119], ["O", 0.2695, 0.4149, 0.6241], ["O", 0.6329, 0.032, 0.5501], ["Al", 0.8937, 0.0163, 0.8137], ["O", 0.5408, 0.8553, 0.7424], ["Al", 0.3754, 0.9241, 0.6329], ["Sn", 0.7351, 0.6099, 0.5964], ["O", 0.727, 0.565, 0.4709], ["O", 0.2757, 0.6583, 0.5535], ["O", 0.421, 0.9211, 0.5718], ["O", 0.2026, 0.8633, 0.6161], ["Sn", 0.3539, 0.5892, 0.6083], ["O", 0.9215, 0.3067, 0.7262], ["O", 0.1502, 0.5196, 0.977], ["Sn", 0.2055, 0.8134, 0.8216], ["O", 0.3071, 0.4468, 0.4567], ["O", 0.6393, 0.078, 0.975], ["O", 0.4551, 0.6182, 0.9747], ["O", 0.5571, 0.7943, 0.8691], ["O", 0.1248, 0.355, 0.7943], ["Sn", 0.5519, 0.2905, 0.8694], ["O", 0.8373, 0.657, 0.8666], ["O", 0.221, 0.262, 0.7085], ["O", 0.6093, 0.56, 0.7071], ["Al", 0.2189, 0.5101, 0.8094], ["O", 0.2463, 0.2673, 0.9767], ["Sn", 0.7224, 0.927, 0.6017], ["O", 0.5492, 0.5246, 0.6169], ["Al", 0.6955, 0.4274, 0.5061], ["O", 0.2196, 0.7425, 0.4572], ["O", 0.5715, 0.9425, 0.6469], ["Al", 0.569, 0.8202, 0.8025], ["O", 0.4404, 0.8534, 0.9479], ["Al", 0.9366, 0.3432, 0.7831], ["Sn", 0.0329, 0.9816, 0.6129], ["O", 0.9044, 0.8438, 0.588], ["O", 0.3566, 0.993, 0.6914], ["Al", 0.2711, 0.2818, 0.7655], ["O", 0.9634, 0.6562, 0.4548], ["O", 0.1572, 0.0516, 0.4557], ["O", 0.3041, 0.6368, 0.8435], ["O", 0.7358, 0.8546, 0.9511], ["Al", 0.1533, 0.9076, 0.9298], ["Sn", 0.5124, 0.1862, 0.5729], ["Sn", 0.2445, 0.8601, 0.5456], ["O", 0.0052, 0.8694, 0.8279], ["Al", 0.4797, 0.6266, 0.8588], ["O", 0.8655, 0.4265, 0.9764], ["Sn", 0.7569, 0.8443, 0.8874], ["Sn", 0.5848, 0.7607, 0.6867], ["O", 0.7853, 0.4292, 0.6367], ["O", 0.4787, 0.4687, 0.8833], ["O", 0.5489, 0.3476, 0.9762], ["O", 0.8138, 0.497, 0.55], ["O", 0.8212, 0.4867, 0.7874], ["O", 0.7474, 0.7393, 0.6474]]}, "definitions": "The barrier for holes is the channel's valence edge less the insulator's, and that for electrons is the insulator's conduction edge less the channel's. By our own rule, the glass's valence edge passes over one filled level for every 20 anions, which in oxides usually puts it 0.2 to 0.7 eV under the highest, and with nitrogen can put it further. Its conduction edge passes over up to as many empty levels that are spread over fewer than ten atoms.", "run_times": ["r²SCAN and HSE06 on the channel's crystal in our DFT code (8 atoms): 9 s on 16 vCPUs (AMD EPYC).", "melt, quench and vibrations of the glass with PET-MAD, 6 runs (121 atoms): 2,527 to 3,013 s each on 4 vCPUs (AMD EPYC).", "r²SCAN relaxation of the glass in our DFT code, 6 runs (121 atoms): 102 to 208 s each on 16 vCPUs (AMD EPYC, Intel Xeon).", "levels of the glass in our DFT code, once with HSE06 and twice with dielectric-dependent PBE0, 6 runs (121 atoms): 276 to 430 s each on 16 vCPUs (AMD EPYC, Intel Xeon).", "melt and quench of the insulator on the channel with PET-MAD, 10 runs (238 atoms): 495 to 1,336 s each on 16 vCPUs (AMD EPYC, Intel Xeon).", "r²SCAN relaxation of the stack in our DFT code, 10 runs (238 atoms): 74 to 360 s each on 16 vCPUs (AMD EPYC, Intel Xeon)."]}